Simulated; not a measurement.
{"case": "N in place of Si at the interface of PtSi(110) on Si(111)", "method": "The results below are calculated by density functional theory, and not measured. Each follows the name of its functional. The learned potential PET-MAD relaxed 295 starting structures. From its lowest, undistorted sites, forms found in other regions and displacements of the best, r²SCAN in our DFT code (PAW, 500 eV, Gaussian smearing of 0.1 eV) relaxed 43 to 0.02 eV/Å on a shifted 3×2 k-mesh, and gave the listed sites' values on 6×4. The slab has a dipole correction. Its two ends are held, at the distance that PET-MAD's relaxation or else the clean cell gave, unless r²SCAN's stress across it was over 0.3 GPa and so reset that. HSE06, also in our DFT code, ran on the whole cell at r²SCAN's structures. Its value is its difference from r²SCAN on 2×1, added to r²SCAN's. Taking that on 2×1 with another shift instead moves the energies and shifts that are given by up to 0.03 eV. For 1 of HSE06's sites our DFT code warned that a state with a gap or unpaired electrons might lie lower, which wasn't pursued. Band edges are the bulk crystal's in the same functional, placed in the cell by the potential at its atoms. A site has spin only where a moment is given. Nothing has spin–orbit coupling.", "check_against_measurements": "This method failed its check against measurements: r²SCAN missed 14 segregation and partition energies at silicides and germanides by 0.46 eV (root mean square), against 0.28 eV for guessing zero, though nearly all of those rest on one study each and about half weren't at equilibrium. Its shifts at the lowest site missed 22 measured changes in the effective barrier, mostly at unknown densities of dopant, by 0.26 eV, against 0.29 eV for guessing no change, and had the right sign for only 11 of the 15 that were 0.1 eV or more. No measurement tested the segregation energy from the semiconductor's interior, which site is lowest, the barriers themselves, or any value in HSE06 or at the lower density.", "numerical_checks": "In 24 cases at contacts, r²SCAN single points in VASP came within 0.08 eV of our DFT code's for one segregation energy each and any shift, and a finer k-mesh moved those by up to 0.04 eV. A longer search found no lower site for that energy but for a form of Se in Si that only a dense sheet can take. A slab thinner by a fifth moved four dopants' energies at one contact by up to 0.07 eV from the semiconductor's interior and 0.13 eV from the metal's.", "limits": "This is one ordered interface at 0 K, with one dopant atom in each cell. It has no steps, dislocations, vacancies, clusters or second phases, which can dominate a real sample, and nothing tests whether so much of the dopant would dissolve.", "interface": "Calculated figures here are r²SCAN's, unless another method is named. PtSi (MnP type, space group Pnma, with a = 5.61, b = 3.61 and c = 5.95 Å before straining) is laid with its (110) face on Si(111), and its [0 0 1] direction along the semiconductor's [1 0 −1]. The semiconductor has r²SCAN's own lattice, and the contact is strained to fit it, by −2.9% along that direction and −0.1% across it. That leaves it under a mean compression of 2.8 GPa, which a relaxed film lacks. That stress raises a dopant's energy inside the contact by about 0.09 eV for each 5 Å³ that it adds, and does the opposite for one that shrinks the crystal. This orientation was picked because it fits a small cell, and needn't be the one in which a real film grows. Inside the contact, atoms have relaxed 0.09 Å (root mean square) off the strained crystal's sites. The Si ends in a plane of 6 Si. The next plane has 6 Si, and the one over it 5 Pt. At the interface, 3 Si and 1 Pt lie off the contact's own sites, and are counted with it. The bonds from the semiconductor to the contact, up to 1.2 times the sum of the covalent radii, are 6 Si–Si of 2.29 to 2.46 Å. The contact lacks 1 Pt, whose site 3.7 Å over the boundary is empty. The slab has 29 Å of the semiconductor under 16 Å of the contact. The contact's far face is held on the strained crystal's sites, and is bare. Hydrogen closes every bond of the semiconductor's far face. The learned potential PET-MAD searched over where each crystal ends and how the two lie, with single atoms of Pt and Si added or removed, and r²SCAN relaxed 10 of its lowest structures. The lowest of those was taken. Short anneals with that potential then found no lower arrangement of the same atoms, and in r²SCAN another is only 0.17 eV higher. The search may have missed a lower structure, and kept only abrupt ones, so any mixing or further reaction of the two crystals is left out. The structure wasn't compared with a measured one.", "definitions": "The segregation energy is that of the cell with N on the lowest site found at the interface, less that with it on the lowest found in one side's interior, both in place of Si. It is negative where the dopant prefers the interface, which reaches from about 4.6 Å under the boundary to 3.6 Å over it. The boundary is the height at which Si, below, meets PtSi. The energies in sites count from that lowest site at the interface. Every cell is neutral and has one dopant, so in an interior too the dopants form a sheet. Its carriers can pass to the other side, 1 to 2 nm away, so that reference isn't a bulk crystal's at a set Fermi level. The shift is the doped cell's barrier for electrons less the clean cell's, from the electrostatic potential at the deep atoms of each side, so that it includes any band bending in the first 1 to 2 nm. The barrier for holes changes by as much the other way. A barrier lies between the Fermi level and a band edge of bulk Si, and is negative where the Fermi level is in that band. N was also tried in place of Pt or as an interstitial, with DFT only where the potential put that near the lowest. Sites that replace different atoms are compared at the chemical potentials that the crystals Si and PtSi set.", "warnings": ["HSE06 had a coarse k-mesh here, on which other contacts' shifts were up to about 0.1 eV off.", "There is no value at a lower density, so how far the results are from a lone dopant's is untested.", "Some of these results are doubtful; see the notes after them."], "dopant_density_in_1e14_per_cm2": 1.3, "segregation_energy_eV": {"from the interior of Si": {"r2SCAN": -1.54, "HSE06": null}, "from the interior of PtSi": {"r2SCAN": -3.35, "HSE06": -3.63}}, "electron_barrier_shift_eV": {"r2SCAN": 0.2, "HSE06": 0.25}, "lowest_site_at_the_interface": {"relaxed_in": "r2SCAN", "place": "the first atomic layer of PtSi", "sort": "in place of Si", "height_over_the_boundary_A": 0.6, "neighbours": "3 Si at 1.80 to 1.81 Å", "replaces_atom": 126, "moved_off_that_site_A": 1.1, "largest_move_of_another_atom_A": 0.8}, "partition_energy_eV": {"inside PtSi less inside Si": {"r2SCAN": 1.8, "HSE06": null}}, "barriers_eV": {"r2SCAN": {"clean": {"for electrons": 0.39, "for holes": 0.38}, "doped": {"for electrons": 0.59, "for holes": 0.18}}, "HSE06": {"clean": {"for electrons": 0.56, "for holes": 0.59}, "doped": {"for electrons": 0.81, "for holes": 0.34}}}, "over_all_sorts_of_site_in_r2SCAN": {"lowest_sort": {"at the interface": "in place of Pt", "inside Si": "as an interstitial", "inside PtSi": "in place of Pt"}, "segregation_energy_eV": {"from the interior of Si": -2.3, "from the interior of PtSi": -1.11}, "electron_barrier_shift_eV": 0.12}, "sites": [{"relaxed_in": "r2SCAN", "place": "the interior of Si", "sort": "as an interstitial", "height_over_the_boundary_A": -15.1, "neighbours": "3 Si at 1.73 to 1.77 Å", "largest_move_of_another_atom_A": 0.7, "moment_muB": {"r2SCAN": 1.0}, "counts_as_the_interface": false, "energy_eV": {"r2SCAN": 1.28}}, {"relaxed_in": "r2SCAN", "place": "the interior of Si", "sort": "in place of Si", "height_over_the_boundary_A": -13.7, "neighbours": "4 Si at 1.98 to 2.08 Å", "replaces_atom": 64, "counts_as_the_interface": false, "energy_eV": {"r2SCAN": 1.81}, "raises_the_upper_ends_levels_against_the_lowers_by_eV": {"r2SCAN": 0.18}}, {"relaxed_in": "r2SCAN", "place": "the interior of Si", "sort": "in place of Si", "height_over_the_boundary_A": -13.5, "neighbours": "3 Si at 1.83 to 1.84 Å", "replaces_atom": 64, "moved_off_that_site_A": 0.6, "moment_muB": {"r2SCAN": 1.0}, "counts_as_the_interface": false, "energy_eV": {"r2SCAN": 1.54, "HSE06": null}}, {"relaxed_in": "r2SCAN", "place": "the interior of Si", "sort": "in place of Si", "height_over_the_boundary_A": -13.5, "neighbours": "3 Si at 1.84 to 1.85 Å", "replaces_atom": 64, "moved_off_that_site_A": 0.6, "moment_muB": {"r2SCAN": 1.0}, "counts_as_the_interface": false, "energy_eV": {"r2SCAN": 1.63}}, {"relaxed_in": "r2SCAN", "place": "the sixth atomic layer of Si", "sort": "in place of Si", "height_over_the_boundary_A": -8.4, "neighbours": "3 Si at 1.83 to 1.85 Å", "replaces_atom": 78, "moved_off_that_site_A": 0.6, "moment_muB": {"r2SCAN": 1.0}, "counts_as_the_interface": false, "energy_eV": {"r2SCAN": 1.55}}, {"relaxed_in": "r2SCAN", "place": "the third atomic layer of Si", "sort": "in place of Si", "height_over_the_boundary_A": -4.4, "neighbours": "4 Si at 1.97 to 2.06 Å", "replaces_atom": 81, "counts_as_the_interface": true, "energy_eV": {"r2SCAN": 1.41, "HSE06": 1.35}, "electron_barrier_shift_eV": {"r2SCAN": -0.21, "HSE06": -0.35}}, {"relaxed_in": "r2SCAN", "place": "the second atomic layer of Si", "sort": "in place of Si", "height_over_the_boundary_A": -2.3, "neighbours": "3 Si at 1.80 to 1.83 Å", "replaces_atom": 121, "moved_off_that_site_A": 0.6, "largest_move_of_another_atom_A": 0.9, "counts_as_the_interface": true, "energy_eV": {"r2SCAN": 0.22}, "electron_barrier_shift_eV": {"r2SCAN": 0.05}}, {"relaxed_in": "r2SCAN", "place": "the first atomic layer of Si", "sort": "in place of Si", "height_over_the_boundary_A": -1.8, "neighbours": "3 Si at 1.83 to 1.86 Å", "replaces_atom": 125, "moved_off_that_site_A": 0.8, "counts_as_the_interface": true, "energy_eV": {"r2SCAN": 0.61}, "electron_barrier_shift_eV": {"r2SCAN": 0.02}}, {"relaxed_in": "r2SCAN", "place": "the first atomic layer of Si", "sort": "in place of Si", "height_over_the_boundary_A": -1.3, "neighbours": "4 Si at 1.89 to 2.06 Å", "replaces_atom": 119, "counts_as_the_interface": true, "energy_eV": {"r2SCAN": 1.05}, "electron_barrier_shift_eV": {"r2SCAN": -0.2}}, {"relaxed_in": "r2SCAN", "place": "the first atomic layer of PtSi", "sort": "in place of Si", "height_over_the_boundary_A": 0.5, "neighbours": "2 Si at 1.68 to 1.72 Å", "replaces_atom": 120, "moved_off_that_site_A": 1.0, "largest_move_of_another_atom_A": 0.9, "counts_as_the_interface": true, "energy_eV": {"r2SCAN": 0.28}, "electron_barrier_shift_eV": {"r2SCAN": 0.19}}, {"relaxed_in": "r2SCAN", "place": "the first atomic layer of PtSi", "sort": "in place of Si", "height_over_the_boundary_A": 0.6, "neighbours": "3 Si at 1.80 to 1.81 Å", "replaces_atom": 126, "moved_off_that_site_A": 1.1, "largest_move_of_another_atom_A": 0.8, "counts_as_the_interface": true, "energy_eV": {"r2SCAN": 0.0, "HSE06": 0.0}, "electron_barrier_shift_eV": {"r2SCAN": 0.2, "HSE06": 0.25}}, {"relaxed_in": "r2SCAN", "place": "the second atomic layer of PtSi", "sort": "in place of Pt", "height_over_the_boundary_A": 1.7, "neighbours": "4 Si at 1.85 to 2.03 Å", "replaces_atom": 148, "moved_off_that_site_A": 1.1, "largest_move_of_another_atom_A": 0.9, "counts_as_the_interface": true, "energy_eV": {"r2SCAN": -0.95}, "electron_barrier_shift_eV": {"r2SCAN": -0.02}}, {"relaxed_in": "r2SCAN", "place": "the second atomic layer of PtSi", "sort": "in place of Pt", "height_over_the_boundary_A": 1.8, "neighbours": "3 Si at 1.75 to 1.79 Å", "replaces_atom": 135, "moved_off_that_site_A": 1.2, "largest_move_of_another_atom_A": 1.1, "counts_as_the_interface": true, "energy_eV": {"r2SCAN": -1.02, "HSE06": -1.1}, "electron_barrier_shift_eV": {"r2SCAN": 0.12, "HSE06": 0.15}}, {"relaxed_in": "r2SCAN", "place": "the interior of PtSi", "sort": "in place of Si", "height_over_the_boundary_A": 6.9, "neighbours": "2 Si at 1.76 to 1.77 Å and 2 Pt at 2.08 to 2.27 Å", "replaces_atom": 160, "moved_off_that_site_A": 1.8, "counts_as_the_interface": false, "energy_eV": {"r2SCAN": 3.35, "HSE06": 3.63}}, {"relaxed_in": "r2SCAN", "place": "the interior of PtSi", "sort": "in place of Pt", "height_over_the_boundary_A": 8.3, "neighbours": "3 Si at 1.71 to 1.74 Å", "replaces_atom": 164, "moved_off_that_site_A": 1.2, "counts_as_the_interface": false, "energy_eV": {"r2SCAN": 0.16}}, {"relaxed_in": "r2SCAN", "place": "the interior of PtSi", "sort": "in place of Pt", "height_over_the_boundary_A": 8.3, "neighbours": "3 Si at 1.72 to 1.73 Å", "replaces_atom": 188, "moved_off_that_site_A": 1.2, "counts_as_the_interface": false, "energy_eV": {"r2SCAN": 0.09}}], "change_in_an_electrons_potential_energy": {"about": "In r²SCAN, with the dopant on that lowest site: the median over the other atoms in slices of 4 Å, against the deep atoms of Si.", "height_over_the_boundary_A": [-30, -27, -23, -18, -14, -10, -6, -2, 2, 6, 10, 14, 16], "eV": [0.0, 0.0, 0.0, 0.0, 0.0, 0.0, 0.01, 0.02, -0.11, -0.18, -0.2, -0.21, -0.21]}, "why_null": ["For HSE06's segregation energy from Si, HSE06's partition energy and an energy in sites: the metal took on a moment far from the dopant, which the clean cell wasn't allowed."], "structures": {"about": "Cartesian positions in Å, both relaxed in r²SCAN. The doped one has the lowest site at the interface, and began from PET-MAD's relaxed structure. Atoms count from 1.", "cell": [[0.0, 6.6678, 0.0], [-11.5489, 0.0, 0.0], [0.0, 0.0, 61.2814]], "boundary_z": 38.18, "held_atoms": [1, 2, 8, 9, 15, 16, 22, 23, 29, 30, 36, 37, 43, 44, 45, 46, 47, 48, 179, 180, 181, 182, 183, 184, 185, 203, 204, 205, 206, 207, 208, 209], "clean": ["Si -3.852 2.207 7.995", "Si -1.927 3.318 8.755", "Si -1.927 3.312 11.110", "Si -0.002 4.423 11.896", "Si -0.003 4.419 14.253", "Si -9.627 5.529 15.039", "Si -9.627 5.525 17.397", "Si -5.777 5.540 7.995", "Si -3.852 6.652 8.755", "Si -3.852 6.646 11.109", "Si -1.927 1.089 11.896", "Si -1.927 1.085 14.253", "Si -0.003 2.195 15.039", "Si -0.003 2.191 17.397", "Si -0.002 2.207 7.995", "Si -9.627 3.318 8.755", "Si -9.627 3.312 11.110", "Si -7.702 4.423 11.896", "Si -7.702 4.419 14.253", "Si -5.777 5.529 15.039", "Si -5.777 5.525 17.396", "Si -1.927 5.540 7.995", "Si -0.002 6.652 8.755", "Si -0.002 6.646 11.110", "Si -9.627 1.089 11.896", "Si -9.627 1.085 14.253", "Si -7.702 2.195 15.039", "Si -7.702 2.191 17.397", "Si -7.702 2.207 7.995", "Si -5.777 3.318 8.755", "Si -5.777 3.312 11.109", "Si -3.852 4.423 11.896", "Si -3.852 4.419 14.253", "Si -1.927 5.529 15.039", "Si -1.928 5.524 17.397", "Si -9.627 5.540 7.995", "Si -7.702 6.652 8.755", "Si -7.702 6.646 11.109", "Si -5.777 1.089 11.896", "Si -5.777 1.085 14.253", "Si -3.852 2.195 15.040", "Si -3.852 2.191 17.397", "H -3.852 2.207 6.500", "H -5.777 5.540 6.500", "H -0.002 2.207 6.500", "H -1.927 5.540 6.500", "H -7.702 2.207 6.500", "H -9.627 5.540 6.500", "Si -7.702 6.635 18.183", "Si -7.702 6.631 20.540", "Si -5.777 1.074 21.326", "Si -5.777 1.070 23.684", "Si -3.851 2.179 24.472", "Si -3.851 2.175 26.831", "Si -1.925 3.284 27.621", "Si -1.924 3.279 29.981", "Si 0.004 4.394 30.771", "Si -11.539 4.393 33.133", "Si -9.615 5.519 33.952", "Si -9.627 3.301 18.183", "Si -9.627 3.297 20.540", "Si -7.703 4.408 21.327", "Si -7.704 4.404 23.685", "Si -5.777 5.514 24.467", "Si -5.777 5.509 26.823", "Si -3.851 6.616 27.610", "Si -3.850 6.608 29.966", "Si -1.942 1.057 30.776", "Si -1.953 1.049 33.141", "Si 0.000 2.147 33.860", "Si -3.852 6.635 18.182", "Si -3.853 6.630 20.540", "Si -1.928 1.072 21.326", "Si -1.929 1.067 23.684", "Si -0.005 2.177 24.469", "Si -0.006 2.171 26.826", "Si -9.632 3.282 27.608", "Si -9.634 3.276 29.962", "Si -7.717 4.388 30.742", "Si -7.726 4.386 33.095", "Si -5.800 5.490 33.830", "Si -5.777 3.302 18.183", "Si -5.777 3.298 20.541", "Si -3.852 4.407 21.327", "Si -3.851 4.403 23.685", "Si -1.926 5.512 24.473", "Si -1.924 5.507 26.831", "Si -0.005 6.621 27.628", "Si -0.005 6.619 29.991", "Si -9.616 1.056 30.761", "Si -9.601 1.056 33.121", "Si -7.660 2.169 33.891", "Si -0.003 6.635 18.183", "Si -0.003 6.630 20.540", "Si -9.628 1.073 21.326", "Si -9.628 1.068 23.683", "Si -7.704 2.179 24.467", "Si -7.705 2.174 26.823", "Si -5.781 3.285 27.606", "Si -5.785 3.281 29.960", "Si -3.858 4.380 30.748", "Si -3.864 4.368 33.101", "Si -1.943 5.473 33.883", "Si -1.927 3.301 18.183", "Si -1.927 3.296 20.541", "Si -0.003 4.407 21.327", "Si -0.002 4.402 23.685", "Si -9.629 5.514 24.474", "Si -9.629 5.510 26.834", "Si -7.700 6.620 27.612", "Si -7.696 6.616 29.969", "Si -5.766 1.061 30.747", "Si -5.752 1.060 33.101", "Si -3.867 2.178 33.982", "Si -9.608 5.521 36.344", "Si -7.639 -0.007 37.115", "Si -6.951 -0.052 39.418", "Si -0.013 2.095 36.195", "Si -9.594 3.217 36.851", "Si -9.608 3.187 39.135", "Si -5.817 5.487 36.163", "Si -3.903 6.565 36.942", "Si -4.335 6.084 39.184", "Si -7.605 2.176 36.253", "Si -5.792 3.370 37.217", "Si -5.982 4.201 39.527", "Si -1.959 5.430 36.228", "Si -0.075 6.554 37.040", "Si -0.489 6.509 39.362", "Si -3.883 2.185 36.387", "Si -1.878 3.214 37.075", "Si -1.465 3.092 39.383", "Pt -2.300 5.265 40.411", "Pt -11.103 1.701 40.481", "Pt -11.180 4.496 40.274", "Pt -1.723 0.755 42.190", "Si -10.027 6.392 41.382", "Si -0.925 4.777 42.452", "Si -3.075 2.366 40.935", "Pt -2.536 3.163 43.430", "Pt -11.073 6.275 43.600", "Pt -10.482 2.125 44.845", "Pt -1.793 5.397 45.136", "Si -9.821 4.526 44.544", "Si -1.192 2.918 45.481", "Si -3.062 0.546 44.104", "Si -0.095 2.467 42.759", "Pt -8.281 4.800 40.372", "Pt -5.227 1.336 40.470", "Pt -4.718 3.984 41.656", "Pt -7.609 0.552 41.910", "Si -3.901 6.458 41.647", "Si -6.941 4.788 42.402", "Si -8.968 2.427 41.285", "Pt -8.206 3.086 43.467", "Pt -5.358 6.225 43.523", "Pt -4.724 2.067 44.913", "Pt -7.555 5.384 45.150", "Si -4.067 4.538 44.557", "Si -6.956 2.919 45.561", "Si -8.841 0.473 44.016", "Si -5.951 2.148 42.805", "Pt -2.478 1.158 46.547", "Pt -11.125 4.328 46.629", "Pt -10.481 0.140 48.031", "Pt -1.800 3.454 48.199", "Si -9.838 2.607 47.628", "Si -1.174 0.973 48.625", "Si -3.079 5.241 47.151", "Si -0.178 0.328 45.985", "Pt -2.472 5.855 49.625", "Pt -11.104 2.452 49.676", "Pt -10.495 4.821 51.179", "Pt -1.780 1.503 51.172", "Si -9.821 0.681 50.695", "Si -1.231 5.729 51.818", "Si -3.085 3.313 50.243", "Si -0.193 5.005 49.117", "Pt -2.461 3.920 52.719", "Pt -11.122 0.528 52.673", "Pt -10.461 2.881 54.221", "Pt -1.799 6.273 54.267", "Si -9.849 5.413 53.706", "Si -1.187 3.741 54.781", "Si -3.072 1.388 53.234", "Si -0.204 3.002 52.306", "Pt -8.269 1.156 46.547", "Pt -5.337 4.373 46.639", "Pt -4.711 0.131 48.035", "Pt -7.574 3.476 48.182", "Si -4.054 2.616 47.614", "Si -6.973 0.978 48.618", "Si -8.885 5.240 47.133", "Si -5.983 0.302 45.994", "Pt -8.251 5.853 49.632", "Pt -5.331 2.438 49.654", "Pt -4.718 4.812 51.173", "Pt -7.555 1.508 51.166", "Si -4.046 0.677 50.688", "Si -7.005 5.729 51.817", "Si -8.861 3.320 50.239", "Si -5.976 5.006 49.134", "Pt -8.235 3.920 52.719", "Pt -5.348 0.528 52.673", "Pt -4.686 2.881 54.221", "Pt -7.574 6.273 54.267", "Si -4.074 5.413 53.706", "Si -6.962 3.741 54.781", "Si -8.847 1.388 53.234", "Si -5.978 3.001 52.304"], "doped": ["Si -3.852 2.207 7.953", "Si -1.927 3.318 8.713", "Si -1.918 3.324 11.068", "Si 0.008 4.436 11.855", "Si 0.016 4.441 14.211", "Si -9.608 5.552 14.998", "Si -9.600 5.557 17.355", "Si -5.777 5.540 7.953", "Si -3.852 6.652 8.713", "Si -3.843 6.658 11.068", "Si -1.917 1.102 11.855", "Si -1.909 1.107 14.212", "Si 0.016 2.219 14.998", "Si 0.024 2.224 17.356", "Si -0.002 2.207 7.953", "Si -9.626 3.318 8.713", "Si -9.617 3.324 11.068", "Si -7.691 4.436 11.855", "Si -7.684 4.441 14.211", "Si -5.758 5.552 14.997", "Si -5.750 5.558 17.354", "Si -1.927 5.540 7.953", "Si -0.002 6.652 8.713", "Si 0.007 6.658 11.068", "Si -9.616 1.102 11.855", "Si -9.609 1.107 14.212", "Si -7.683 2.219 14.998", "Si -7.675 2.224 17.356", "Si -7.702 2.207 7.953", "Si -5.777 3.318 8.713", "Si -5.768 3.324 11.068", "Si -3.842 4.436 11.854", "Si -3.834 4.441 14.211", "Si -1.908 5.552 14.997", "Si -1.901 5.557 17.354", "Si -9.626 5.540 7.953", "Si -7.702 6.652 8.713", "Si -7.693 6.658 11.068", "Si -5.767 1.102 11.855", "Si -5.759 1.107 14.212", "Si -3.833 2.219 14.998", "Si -3.826 2.224 17.356", "H -3.852 2.207 6.458", "H -5.777 5.540 6.458", "H -0.002 2.207 6.458", "H -1.927 5.540 6.458", "H -7.701 2.207 6.458", "H -9.626 5.540 6.458", "Si -7.674 6.669 18.141", "Si -7.666 6.674 20.498", "Si -5.740 1.120 21.282", "Si -5.733 1.126 23.637", "Si -3.807 2.236 24.427", "Si -3.800 2.242 26.785", "Si -1.868 3.348 27.567", "Si -1.858 3.350 29.922", "Si 0.068 4.462 30.719", "Si -11.470 4.461 33.078", "Si -9.562 5.594 33.904", "Si -9.599 3.335 18.142", "Si -9.592 3.340 20.500", "Si -7.667 4.453 21.288", "Si -7.660 4.458 23.646", "Si -5.733 5.574 24.425", "Si -5.726 5.583 26.780", "Si -3.798 6.688 27.574", "Si -3.793 6.694 29.932", "Si -1.879 1.139 30.741", "Si -1.887 1.141 33.108", "Si 0.069 2.225 33.844", "Si -3.825 6.669 18.140", "Si -3.817 6.674 20.497", "Si -1.892 1.117 21.284", "Si -1.885 1.122 23.641", "Si 0.042 2.231 24.424", "Si 0.049 2.233 26.780", "Si -9.578 3.344 27.562", "Si -9.573 3.344 29.915", "Si -7.663 4.453 30.709", "Si -7.665 4.453 33.068", "Si -5.724 5.611 33.656", "Si -5.749 3.337 18.142", "Si -5.742 3.343 20.500", "Si -3.815 4.453 21.288", "Si -3.806 4.460 23.647", "Si -1.879 5.571 24.437", "Si -1.870 5.577 26.798", "Si 0.053 6.690 27.601", "Si 0.063 6.698 29.971", "Si -9.544 1.139 30.755", "Si -9.513 1.151 33.129", "Si -7.574 2.264 33.975", "Si 0.025 6.669 18.141", "Si 0.032 6.673 20.498", "Si -9.591 1.117 21.283", "Si -9.584 1.121 23.639", "Si -7.659 2.233 24.424", "Si -7.653 2.236 26.780", "Si -5.729 3.360 27.551", "Si -5.727 3.372 29.899", "Si -3.787 4.455 30.682", "Si -3.783 4.453 33.028", "Si -1.863 5.555 33.817", "Si -1.899 3.335 18.142", "Si -1.892 3.341 20.500", "Si 0.034 4.452 21.288", "Si 0.041 4.457 23.647", "Si -9.584 5.570 24.437", "Si -9.577 5.575 26.798", "Si -7.649 6.685 27.581", "Si -7.639 6.689 29.944", "Si -5.714 1.166 30.693", "Si -5.698 1.195 33.041", "Si -3.805 2.278 33.947", "Si -9.550 5.591 36.285", "Si -7.558 -0.017 37.068", "Si -6.857 -0.922 39.227", "Si 0.060 2.169 36.186", "Si -9.539 3.300 36.874", "Si -9.672 3.239 39.160", "Si -5.734 5.659 35.937", "Si -3.822 6.674 36.842", "Si -4.246 5.804 38.970", "Si -7.495 2.279 36.403", "Si -5.648 3.678 37.152", "N -5.563 4.601 38.691", "Si -1.882 5.520 36.156", "Si -0.013 6.621 37.027", "Si -0.500 6.477 39.360", "Si -3.815 2.314 36.360", "Si -1.806 3.302 37.034", "Si -1.589 3.048 39.367", "Pt -2.357 5.193 40.375", "Pt -11.158 1.705 40.493", "Pt -11.290 4.465 40.324", "Pt -1.852 0.734 42.099", "Si -10.088 6.396 41.391", "Si -1.029 4.786 42.458", "Si -3.365 2.211 40.746", "Pt -2.401 3.071 43.561", "Pt -11.158 6.277 43.576", "Pt -10.463 2.118 44.862", "Pt -1.821 5.396 45.150", "Si -9.848 4.532 44.504", "Si -1.163 2.881 45.574", "Si -3.080 0.509 44.082", "Si -0.150 2.349 42.789", "Pt -8.481 4.738 40.659", "Pt -5.419 0.826 40.264", "Pt -4.550 3.876 41.967", "Pt -7.637 0.496 41.999", "Si -3.986 6.323 41.592", "Si -6.808 4.703 42.305", "Si -8.913 2.319 41.204", "Pt -8.236 3.127 43.401", "Pt -5.369 6.238 43.544", "Pt -4.727 2.029 44.920", "Pt -7.590 5.372 45.154", "Si -4.067 4.488 44.530", "Si -6.980 2.905 45.471", "Si -8.888 0.455 44.022", "Si -5.982 2.092 42.750", "Pt -2.480 1.127 46.585", "Pt -11.129 4.346 46.632", "Pt -10.475 0.127 48.032", "Pt -1.807 3.447 48.194", "Si -9.839 2.603 47.608", "Si -1.179 0.950 48.637", "Si -3.108 5.213 47.148", "Si -0.185 0.309 45.987", "Pt -2.483 5.848 49.642", "Pt -11.109 2.437 49.664", "Pt -10.497 4.810 51.171", "Pt -1.783 1.505 51.178", "Si -9.821 0.675 50.689", "Si -1.229 5.725 51.815", "Si -3.095 3.306 50.238", "Si -0.208 4.999 49.120", "Pt -2.461 3.920 52.719", "Pt -11.122 0.528 52.674", "Pt -10.461 2.881 54.221", "Pt -1.799 6.273 54.267", "Si -9.849 5.413 53.706", "Si -1.187 3.741 54.781", "Si -3.072 1.388 53.234", "Si -0.203 3.006 52.304", "Pt -8.262 1.157 46.526", "Pt -5.363 4.333 46.608", "Pt -4.718 0.096 48.049", "Pt -7.584 3.443 48.187", "Si -4.073 2.592 47.602", "Si -6.972 0.964 48.604", "Si -8.879 5.223 47.141", "Si -5.991 0.271 46.009", "Pt -8.256 5.854 49.623", "Pt -5.339 2.433 49.644", "Pt -4.724 4.801 51.182", "Pt -7.558 1.506 51.175", "Si -4.053 0.675 50.687", "Si -7.006 5.726 51.804", "Si -8.864 3.313 50.237", "Si -5.990 4.982 49.137", "Pt -8.235 3.920 52.719", "Pt -5.348 0.528 52.674", "Pt -4.686 2.881 54.221", "Pt -7.573 6.273 54.267", "Si -4.074 5.413 53.706", "Si -6.962 3.741 54.781", "Si -8.847 1.388 53.234", "Si -5.982 2.999 52.311"]}, "notes_on_the_results": {"warnings": ["At the interface r²SCAN puts N 1.02 eV lower in place of Pt, so the main values aren't those of its lowest site.", "Inside Si, r²SCAN puts N 0.26 eV lower as an interstitial, so the main value from there isn't counted from its lowest site.", "Inside PtSi, r²SCAN puts N 3.25 eV lower in place of Pt, so the main value from there isn't counted from its lowest site."]}, "run_times": ["r²SCAN relaxation in our DFT code, 63 runs (210 to 211 atoms): 248 to 1,045 s each on 16 vCPUs (AMD EPYC, Intel Xeon).", "search of the dopant's sites with the learned potential PET-MAD (210 atoms): 1,131 s on 16 vCPUs (AMD EPYC).", "r²SCAN single point in our DFT code, 34 runs (2 to 211 atoms): 3 to 748 s each on 16 vCPUs (AMD EPYC).", "run in our DFT code that needed a larger machine, 4 runs (210 to 211 atoms): 497 to 794 s each on 32 vCPUs (AMD EPYC).", "r²SCAN single point in our DFT code, 4 runs (210 to 211 atoms): 539 to 1,018 s each on 60 vCPUs (Intel Xeon).", "r²SCAN single point in our DFT code (210 atoms): 971 s on 32 vCPUs (AMD EPYC).", "run in our DFT code that needed a larger machine (210 atoms): 635 s on 16 vCPUs (AMD EPYC).", "r²SCAN relaxation in our DFT code (210 atoms): 386 s on 32 vCPUs (AMD EPYC).", "HSE06 single point in our DFT code, 11 runs (2 to 210 atoms): 7 to 289 s each on 16 vCPUs (AMD EPYC).", "HSE06 single point in our DFT code, 3 runs (210 atoms): 225 to 524 s each on 32 vCPUs (AMD EPYC).", "HSE06 single point in our DFT code (8 atoms): 89 s on 16 vCPUs (AMD EPYC).", "r²SCAN band edges of a bulk crystal in our DFT code, 2 runs (2 atoms): 5 s each on 16 vCPUs (AMD EPYC).", "HSE06 band edges of a bulk crystal in our DFT code (2 atoms): 7 s on 16 vCPUs (AMD EPYC)."]}